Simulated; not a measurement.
{"formula": "AuSeO3", "space_group": "P-1", "property": "doping limits", "method": {"name": "r²SCAN+rVV10 supercells of the charged native defects, at one k-point, corrected for their size, and set against HSE06's band edges", "program": "VASP 6.6.1, with our DFT code for the band edges and the permittivity, and pydefect 0.10.1 for the correction", "known_error": "Where two crystals' limits differed by 0.75 eV or more, the one with the lower value had reached the higher measured carrier density in 26 of 26 p-type pairs, mostly against three oxides, and 36 of 47 n-type ones, and in wide gaps the limits can be too hopeful by 0.7 eV or more."}, "notes": ["The limits are from vacancies of Au, Se and O; the vacancy of a whole SeO₃ group; interstitial Au, Se and O; the antisites Au on Se, Au on O, Se on Au, Se on O, O on Au and O on Se. Net charges are in brackets, with any spin. The elements' usual charges are no guide here, so each is taken with its electrons paired at growing charges of both signs, up to one that is too great for it, and beyond 4 only as far as its ions' full charges lead. Unpaired electrons are tried where one of those states has a level for them. A listed state needn't be the defect's stable one anywhere in the gap, and at a high charge may include carriers that the host traps beside it. A defect that rebuilds its bonds in a way that wasn't calculated may cost less, which would make a limit too hopeful. No group was calculated as an interstitial. The supercell has 60 atoms, and its images lie 9.7 Å apart. There, at one mean-value k-point, away from Γ, VASP relaxed 208 defect structures with PBEsol, and then, with r²SCAN+rVV10, each defect's best at each charge that it held. A relaxation stops, often at its first step in the second functional, once it is predicted to gain under 4 meV more in the first or 8 meV in the second, and that gain is counted. One that runs out of steps may have up to 50 meV left. The size correction (after Kumagai and Oba) uses a static permittivity of 4.7 to 10.0 by axis.", "A limit is the Fermi level at which the first of these native defects costs nothing, and says nothing of whether a dopant dissolves or is shallow.", "The remaining notes are on the crystal's structure and ground state.", "In our tests on compounds of Rh, Ir, Pd, Pt or Au with oxygen or a halogen, the gap in r²SCAN+rVV10 was typically 30 to 50% narrower than HSE06's, which may itself be too wide.", "With spin–orbit coupling a gap in r²SCAN+rVV10 is usually too narrow, so it needn't be nearer the real one than the gap without."], "caution": "The crystal's structure or ground state is in some doubt; see the notes after the results.", "structure": {"cell": {"a": 4.481, "b": 4.754, "c": 7.35, "alpha": 80.81, "beta": 79.92, "gamma": 87.64}, "sites": [["Au", "1a", 0, 0, 0], ["Au", "1b", 0, 0, 0.5], ["Se", "2i", 0.4573, 0.6063, 0.2477], ["O", "2i", 0.1781, 0.6284, 0.1081], ["O", "2i", 0.265, 0.663, 0.4571], ["O", "2i", 0.3893, 0.0554, 0.8208]], "relaxed_in": "r²SCAN+rVV10", "starting_structure": "a calculated one from the Alexandria database"}, "values": {"host_band_gap_eV": 2.28, "p_type_limit_above_valence_band_eV": null, "n_type_limit_below_conduction_band_eV": 0.65, "growth_for_these_limits": "the only one that competing phases leave"}, "ground_state": {"method": "r²SCAN+rVV10", "program": "our DFT code", "energy_above_hull_meV_per_atom": 33, "magnetic_order": "none"}, "notes_on_the_results": {"notes": ["Aligned by the mean electrostatic potential, HSE06's valence-band top lies 0.50 eV below r²SCAN+rVV10's, and its conduction-band bottom 0.45 eV above r²SCAN+rVV10's, whose gap is 1.33 eV with the supercell's settings. These values leave out spin–orbit coupling, which narrows the ground state's gap by 0.14 eV. The chemical potentials are bounded by the crystal's competing phases, calculated in our DFT code with r²SCAN+rVV10 at 0 K, and by O₂ at 1000 K and 1 bar, with free energies from CODATA and the NIST-JANAF tables. Any lower form of its own formula is ignored. These energies put the crystal 33 meV per atom above its competing phases of other formulas, so it is taken as level with them, which narrows the chemical potentials' range or fixes them.", "p-type limit: not settled, since the whole cell rearranged around the SeO₃ vacancy (4+), interstitial Se (4+), interstitial Se (6+), interstitial O (4+) and Se on Au (3+), which might pin first. The structures that did settle put it at −0.40 eV or more, counted from the valence-band top into the gap. Only with the Fermi level at that value would Au on O (2+, spin 1/2) cost nothing. This is with chemical potentials, counted from the elements at 0 K, of 0.00 eV for Au, −1.79 eV for Se and −0.29 eV for O, in equilibrium with elemental Au, solid Au₂O₃ from the Materials Project and solid Au₂(Se₂O₅)(SeO₃)₂ from the Materials Project. By these energies the crystal can't form from O₂ at 1000 K and 1 bar (−1.10 eV for O).", "In that growth, with the Fermi level at the valence-band top, the formation energies, in the order in which the donors would pin it, are 0.81 eV for Au on O (2+, spin 1/2), 1.76 eV for interstitial Au (2+, spin 1/2), 1.96 eV for interstitial O (2+), 1.00 eV for interstitial Au (+), 2.24 eV for interstitial Se (2+), 1.22 eV for Se on Au (+), 1.24 eV for Au on O (+), 2.72 eV for Se on O (2+), 1.71 eV for interstitial O (+, spin 1/2), 1.84 eV for O on Au (+), 2.28 eV for Au on Se (+), 2.89 eV for interstitial Se (+, spin 1/2) and 2.95 eV for Se on O (+, spin 1/2). Where a defect costs more at a greater charge, by these energies it never takes that charge with the Fermi level in the gap. For the SeO₃ vacancy (2+), a lower form of Se on O (2+) and O on Au (3+) there is only a rough estimate from PBEsol, by which each would pin the Fermi level later. Au on O (2+, spin 1/2) has 3 O at 2.35 to 2.85 Å, 1 Se at 2.45 Å and 1 Au at 2.81 Å, where O had 1 Se at 1.68 Å, 1 Au at 1.99 Å and 1 O at 2.56 Å, and lies 1.3 Å off the site, and one Au atom has moved 1.4 Å away from the defect's site.", "n-type limit: 0.65 eV, counted from the conduction-band bottom into the gap. With the Fermi level there, the Au vacancy (−) costs nothing. This is in the same growth.", "In that growth, with the Fermi level at the conduction-band bottom, the formation energies, in the order in which the acceptors would pin it, are −0.65 eV for the Au vacancy (−), 0.23 eV for the O vacancy (2−), 0.61 eV for the Au vacancy (3−), 0.78 eV for the O vacancy (3−, spin 3/2), 1.94 eV for the O vacancy (5−, spin 3/2), 1.75 eV for the O vacancy (4−, spin 1), 0.44 eV for the O vacancy (−, spin 1/2), 1.10 eV for interstitial O (2−), 1.11 eV for the Au vacancy (2−, spin 1/2), 1.44 eV for interstitial Au (2−, spin 1/2), 1.79 eV for Au on Se (2−, spin 1/2), 3.60 eV for the Se vacancy (4−), 2.81 eV for O on Au (3−), 1.90 eV for the Se vacancy (2−), 1.95 eV for O on Au (2−, spin 1/2), 1.16 eV for interstitial O (−, spin 1/2), 2.37 eV for Se on O (2−, spin 1), 1.21 eV for Se on Au (−), 2.53 eV for O on Se (2−), 1.48 eV for Au on Se (−), 1.61 eV for interstitial Au (−), 1.66 eV for O on Au (−), 1.81 eV for Au on O (−), 1.92 eV for the Se vacancy (−, spin 1/2), 2.56 eV for Se on O (−, spin 1/2) and 2.98 eV for O on Se (−, spin 1/2). Where a defect costs more at a greater charge, by these energies it never takes that charge with the Fermi level in the gap. For the Se vacancy (6−), the Se vacancy (3−), the SeO₃ vacancy (2−), interstitial Au (3−), interstitial Se (2−), interstitial Se (4−), Au on O (3−), Se on O (4−), a lower form of O on Au (−), O on Au (5−), O on Se (4−), O on Se (6−) and O on Se (8−) there is only a rough estimate from PBEsol, by which each would pin the Fermi level later. Around the Au vacancy (−), its 2 nearest O (at first 1.99 Å away) move about 0.35 Å inwards.", "The Au vacancy (+), the Se vacancy (2+), the O vacancy (2+), the O vacancy (+), interstitial Au (3+), Au on Se (3+), Au on O (3+), Se on O (4+), Se on O (3+), O on Se (2+) and O on Se (+) are left out, since each doesn't hold that charge here, and takes electrons from the valence band or from distant atoms. The Se vacancy (5−), the SeO₃ vacancy (4−), interstitial O (4−), interstitial O (3−), Au on Se (3−), Se on Au (3−), Se on Au (2−) and Se on O (3−) are left out, since each doesn't hold that charge here, and gives electrons to the conduction band or to distant atoms. Whether a defect holds a charge was tested only in PBEsol or r²SCAN, so a state that is left out might be held with the Fermi level between r²SCAN's band edge and HSE06's. One of the runs for each of Au on O (−), Se on O (2−, spin 1) and O on Au (3−) gave no usable energy, so a cheaper form may have been missed. A hole or an electron in a wide orbital that is made of a band's own states is taken to move with that band's edge from r²SCAN to HSE06. The formation energies above include that change, which is 0.50 eV for interstitial Au (2+, spin 1/2) and 0.45 eV for Au on Se (2−, spin 1/2).", "The remaining notes are on the crystal's structure and ground state.", "The crystal's relaxation moved far from the starting structure.", "Learned potentials relaxed some other structures of this formula and put them higher, and DFT didn't calculate them, so one may still be lower."]}, "run_times": {"this_property": ["Our DFT code, r²SCAN single point (10 atoms, 72 k-points): 12 s on 4 vCPUs (AMD EPYC).", "Our DFT code, r²SCAN single point (10 atoms, 280 k-points): 10 s on 16 vCPUs (AMD EPYC).", "Our DFT code, r²SCAN single point with band energies (10 atoms, 72 k-points, bands at 239 k-points): 7 s on 16 vCPUs (AMD EPYC).", "Our DFT code, r²SCAN single point with band energies (10 atoms, 72 k-points, bands at 67 k-points): 24 s on 4 vCPUs (AMD EPYC).", "Our DFT code, HSE06 single point with band energies (10 atoms, 108 k-points, bands at 6 k-points): 2.3 min on 16 vCPUs (AMD EPYC).", "Our DFT code, r²SCAN single point with band energies (10 atoms, 126 k-points, bands at 4 k-points): 14 s on 4 vCPUs (AMD EPYC).", "Our DFT code, r²SCAN DFPT Γ-point phonons, permittivity and Born charges with their ground state (10 atoms, 168 k-points, further k-points of its own for the field's response): 67 s on 16 vCPUs (AMD EPYC).", "pydefect, finite-size charge corrections, 249 runs: 2 to 4 s each on 4 vCPUs, summing to 10 min.", "Its runs, timed or not, include those on the perfect crystal, and any on an element, but not those behind its hull of competing phases."]}}